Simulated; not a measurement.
{"film": "amorphous In–Ga–Zn oxide (In:Ga:Zn = 5:1:6)", "defect": "an oxygen vacancy", "method": "Plane-wave PAW DFT in VASP 6.6.1, with the potentials In_d, Ga_d_GW, Zn, O and H, at 450 eV, in a periodic amorphous cell of about 72 metal atoms, made self-consistent at the one k-point (¼, ¼, ¼). Each run begins with a rough one in PBEsol, which in a charged cell gives a BRMIX warning, as it starts from neutral atoms. Every run is a single point at a structure that r²SCAN relaxed in our DFT code, in a cell that a learned potential had quenched. A defect's structure is a minimum from a search about one site. It needn't be the lowest there, nor its charge the stable one. The cell has one defect for about 100 O, and a uniform background cancels any charge. Its O are matched to the perfect film's by the least movement, which also names any vacant site, and a distance from the defect is from the nearest of that site and its H. The O K edge is the absorption of X-rays by one O's 1s electron, in the dipole approximation, as the mean of three polarisations. The cell is made self-consistent, without spin, with a whole 1s electron or half of one taken from that O and from the cell, in the meta-GGA r²SCAN or LAK. With that density held, the empty levels are found at four special k-points. A line's energy is its level, plus the cost in total energy of the whole hole in the same functional, plus one constant for each method, which puts crystalline ZnO's highest peak at 537.6 eV, the median of seven published spectra, which span 1.1 eV. Lines are Gaussians, 1 eV wide at half height, and there are no vibrations or excitations of a second electron. Everything is for 528 to 548 eV. The edge is where the cross-section first reaches 0.25 Mb, the mean energy is weighted by it, and a peak is a maximum that stands out by 3% of the highest. An initial-state shift is the depth of r²SCAN's 1s level with no hole, less the mean in the perfect cell. For that, the levels of the half of the atoms that lie furthest from the defect are aligned with the perfect cell's. The O is the hydroxyl's, or at a vacancy the one within 4 Å whose level the vacancy changes most, up or down. It's compared with the O at the same site of the perfect film. A film's spectrum would be the mean over all its O. The initial-state shifts aren't corrected for the charged defect's periodic images or background. In, Ga and Zn count as bonded to O within 2.65, 2.35 and 2.5 Å, and to H within 2.45, 2.2 and 2.25, and H to O within 1.3.", "film's_making": "The film is modelled by 7 cubic, periodic and stoichiometric cells of 162 atoms, with no surface and no hydrogen of their own. A learned potential cooled each from a melt, at 10 K/ps from 1,900 to 700 K, at no pressure. 1 more of this film's cells was dropped for beginning to crystallise. r²SCAN relaxed the cells to zero pressure, though a cube keeps a shear stress of about 1 GPa, and aged them: it put a vacancy (neutral, and +2) or a proton at each O, or a hydride beside each metal atom, relaxed, undid that and relaxed again, and kept any form that was over 0.04 eV lower with no O–O or metal–metal bond. A wider search can still find lower ones. A sputtered or ALD film isn't made so, and its structure may differ.", "known_errors": "At three sites in r²SCAN with a whole hole, a 3×3×3 mesh in place of the four k-points changed the cross-section by 1% on average, and moved the edge and peaks by at most 0.1 eV, though a faint peak can come or go. No larger cell was tried, and no second code has repeated a spectrum.", "lab_check": "Six measured peaks of crystalline β-Ga₂O₃, In₂O₃ and Mg(OH)₂ were compared with our nearest ones. On the scale that we had fixed beforehand, from the highest peaks of ZnO and MgO, r²SCAN's with a whole hole were 1.0 eV off on average, or 30% of the peaks' spacing, which misses our bar of 15%. That matched different peaks of MgO, so after seeing the spectra we set the scale here on ZnO alone. On it the miss is 0.5 eV (15%) with a whole hole in either functional, which is no fresh test. Half a hole does as well on the oxides, but gives no separate first peak in the hydroxide. The heights weren't checked, and we found no measured spectrum of a film like these or of a defect.", "series": "O K edges: oxygen vacancies in amorphous In–Ga–Zn oxide (In:Ga:Zn = 5:1:6)", "cell": {"name": "cell 2, site 112", "atoms_with_no_defect": "In30 Ga6 Zn36 O90", "side_Å": 12.76, "film's_density_g/cm³": 6.14}, "charge": "+2", "metals_about_the_vacant_site_in_the_perfect_film": "InZn3", "atoms_within_4_Å_of_the_defect_or_described_below,_by_their_numbers_in_this_cell,_xyz_in_Å": "the vacant site: 0.00 0.00 0.00; Zn 58: 1.24 -0.50 -1.23; O 87: 0.56 1.36 -1.09; Zn 64: -1.34 1.03 -1.73; Zn 63: 1.39 -0.33 2.07; O 131: 0.38 -2.38 -1.01; O 160: -0.48 -0.77 2.49; Zn 55: 1.07 2.65 0.43; O 81: -2.73 -1.08 0.07; O 75: 1.60 1.64 2.07; O 72: -1.48 -0.72 -2.65; In 22: -1.78 -2.34 -1.20; O 76: 2.15 -2.05 1.49; O 150: 3.18 -0.69 -0.84; In 1: -2.68 -0.42 2.16; O 122: -0.64 3.23 1.10; O 119: -3.03 1.56 -0.80; O 105: 1.67 -0.68 -3.23; O 141: -2.10 1.60 2.64; Zn 69: 1.84 2.55 -2.05; Zn 36: -0.24 2.29 2.99; Zn 71: -0.67 -2.69 2.56; In 24: -2.64 2.64 0.89", "O": "atom 81", "is": "the most changed O within 4 Å", "neighbours_(and_how_many_O_each_metal_has)": "In at 2.02 Å (5 O), In at 2.19 Å (6 O), In at 2.20 Å (7 O)", "from_the_defect_Å": 2.93, "in_the_perfect_film": "Zn at 1.98 Å (4 O), In at 2.03 Å (4 O), In at 2.31 Å (7 O), In at 2.35 Å (6 O)", "moved_from_there_Å": 0.29, "initial-state_shift_in_r²SCAN_eV": -0.71, "of_which_the_change_from_the_perfect_film_eV": -0.74, "absorption_in_the_perfect_film": {"cross-section_in_Mb_at_every_0.5_eV_from_528_eV": {"r²SCAN, whole hole": "0.00 0.00 0.00 0.01 0.07 0.19 0.33 0.51 0.64 0.73 0.83 0.82 0.69 0.54 0.44 0.39 0.40 0.47 0.56 0.63 0.68 0.70 0.69 0.65 0.61 0.58 0.50 0.47 0.49 0.48 0.49 0.48 0.44 0.39 0.37 0.38 0.41 0.40 0.38 0.37 0.41", "r²SCAN, half a hole": "0.00 0.00 0.00 0.03 0.10 0.21 0.41 0.62 0.75 0.85 0.95 0.98 0.83 0.63 0.48 0.42 0.45 0.54 0.62 0.70 0.78 0.83 0.82 0.77 0.73 0.64 0.59 0.62 0.62 0.60 0.58 0.55 0.48 0.43 0.43 0.47 0.47 0.44 0.42 0.44 0.52", "LAK, whole hole": "0.00 0.00 0.00 0.02 0.10 0.23 0.36 0.50 0.62 0.73 0.81 0.76 0.63 0.50 0.41 0.38 0.39 0.47 0.56 0.62 0.66 0.66 0.64 0.61 0.59 0.57 0.49 0.46 0.48 0.48 0.48 0.47 0.43 0.39 0.37 0.38 0.41 0.40 0.38 0.37 0.41"}, "peaks_in_eV_(and_Mb)": {"r²SCAN, whole hole": "533.2 (0.84), 538.4 (0.70), 546.1 (0.41)", "r²SCAN, half a hole": "533.3 (0.99), 538.7 (0.84), 541.7 (0.62), 545.7 (0.47)", "LAK, whole hole": "533.0 (0.81), 538.2 (0.67), 546.1 (0.41)"}, "edge_eV": {"r²SCAN, whole hole": 530.72, "r²SCAN, half a hole": 530.62, "LAK, whole hole": 530.58}, "mean_energy_eV": {"r²SCAN, whole hole": 538.59, "r²SCAN, half a hole": 538.57, "LAK, whole hole": 538.57}}, "absorption_with_the_defect": {"cross-section_in_Mb_at_every_0.5_eV_from_528_eV": {"r²SCAN, whole hole": "0.00 0.00 0.02 0.08 0.14 0.26 0.45 0.56 0.65 0.78 0.78 0.70 0.62 0.48 0.38 0.38 0.43 0.49 0.56 0.66 0.71 0.68 0.63 0.61 0.57 0.52 0.49 0.45 0.43 0.41 0.39 0.37 0.37 0.40 0.45 0.44 0.40 0.39 0.39 0.41 0.44", "r²SCAN, half a hole": "0.00 0.02 0.06 0.12 0.21 0.37 0.49 0.58 0.74 0.90 0.93 0.88 0.69 0.51 0.45 0.49 0.54 0.56 0.64 0.76 0.81 0.78 0.75 0.71 0.66 0.65 0.60 0.56 0.53 0.49 0.44 0.41 0.43 0.48 0.49 0.46 0.45 0.43 0.44 0.49 0.49", "LAK, whole hole": "0.00 0.00 0.03 0.09 0.16 0.28 0.47 0.56 0.66 0.77 0.76 0.70 0.60 0.45 0.37 0.37 0.42 0.47 0.53 0.63 0.68 0.64 0.60 0.59 0.55 0.52 0.49 0.44 0.42 0.41 0.38 0.36 0.37 0.40 0.45 0.44 0.40 0.39 0.38 0.40 0.43"}, "peaks_in_eV_(and_Mb)": {"r²SCAN, whole hole": "532.7 (0.80), 538.0 (0.71), 545.2 (0.46)", "r²SCAN, half a hole": "532.9 (0.93), 537.9 (0.81), 544.8 (0.50)", "LAK, whole hole": "532.7 (0.78), 537.9 (0.68), 545.1 (0.46)"}, "edge_eV": {"r²SCAN, whole hole": 530.46, "r²SCAN, half a hole": 530.13, "LAK, whole hole": 530.4}, "mean_energy_eV": {"r²SCAN, whole hole": 538.43, "r²SCAN, half a hole": 538.36, "LAK, whole hole": 538.39}}, "change_from_the_perfect_film_eV": {"edge": {"r²SCAN, whole hole": -0.25, "r²SCAN, half a hole": -0.48, "LAK, whole hole": -0.17}, "mean energy": {"r²SCAN, whole hole": -0.16, "r²SCAN, half a hole": -0.21, "LAK, whole hole": -0.18}}, "run_times": ["r²SCAN ground state, with core levels and field gradients, in VASP, 2 runs (161 to 162 atoms): 599 to 769 s each on 16 vCPUs (AMD EPYC).", "r²SCAN single point with a core hole, and its absorption at that density, in VASP, 2 runs (161 to 162 atoms): 2,028 to 2,495 s each on 16 vCPUs (Intel Xeon).", "r²SCAN single point with half a core hole, and its absorption at that density, in VASP, 2 runs (161 to 162 atoms): 1,755 to 2,931 s each on 16 vCPUs (AMD EPYC, Intel Xeon).", "LAK single point with a core hole, and its absorption at that density, in VASP, 2 runs (161 to 162 atoms): 1,797 to 2,185 s each on 16 vCPUs (AMD EPYC).", "LAK ground state, with core levels and field gradients, in VASP, 2 runs (161 to 162 atoms): 395 to 936 s each on 16 vCPUs (AMD EPYC)."]}